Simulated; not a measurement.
{"formula": "Mg2Ag3Sn", "space_group": "P2/m", "property": "plasma frequency and Fermi velocity", "method": {"name": "r²SCAN", "program": "The DFT code and BoltzTraP2 26.3.1", "known_error": "In our tests on 28 metals, its plasma frequencies missed the measured ones by 13% in the median and were mostly too high, most of all in the magnets Fe and FeSn, at 1.7 and 2.6 times the measured."}, "notes": ["BoltzTraP2 interpolated the bands from 5124 irreducible k-points. The sums over the Fermi surface are at 300 K, without spin–orbit coupling. The plasma frequency is Drude's, unscreened. All electrons are taken to have one mean free path λ, which isn't calculated. Correlations that make electrons heavier are left out."], "values": {"plasma_frequency_eV": 5.11, "rms_fermi_velocity_1e5_m_per_s": 9.24, "resistivity_times_mean_free_path_1e-16_ohm_m2": 18.8, "lowest_plasma_frequency_eV": 4.56, "highest_plasma_frequency_eV": 5.63, "resistivity_times_mean_free_path_along_best_axis_1e-16_ohm_m2": 16.0, "resistivity_times_mean_free_path_along_worst_axis_1e-16_ohm_m2": 22.7}, "structure": {"cell": {"a": 4.858, "b": 6.469, "c": 7.65, "beta": 108.05}, "sites": [["Mg", "1a", 0, 0, 0], ["Mg", "1b", 0, 0.5, 0], ["Mg", "2m", 0.3716, 0, 0.6673], ["Ag", "2j", 0.5, 0.2317, 0], ["Ag", "4o", 0.1208, 0.2329, 0.3312], ["Sn", "2n", 0.3792, 0.5, 0.6808]], "relaxed_in": "r²SCAN", "starting_structure": "a calculated one from the Alexandria database"}, "ground_state": {"method": "r²SCAN", "program": "dft", "energy_above_hull_meV_per_atom": 53, "magnetic_order": "none"}, "notes_on_the_results": {"notes": ["The plasma frequency is 5.63 eV at 6° from the normal to the ab plane, 5.08 at 6° from a and 4.56 along b, with a root mean square of 5.11. On their own k-mesh, these sums have 0.22 states per eV and atom at the Fermi level.", "The resistivity times λ is 16.0 × 10⁻¹⁶ Ω m² at 7° from c, 18.9 at 7° from the normal to the bc plane and 22.7 along b, with a harmonic mean of 18.8."]}, "run_times": {"this_property": ["r²SCAN single point with band energies, 15 runs (12 atoms, 200 k-points): from 13 s (bands at 96 k-points) to 45 s (bands at 915 k-points) on 16 vCPUs (AMD EPYC), summing to 7.6 min.", "BoltzTraP2, band interpolation and Boltzmann transport, 4 runs (12 atoms, 7 bands): from 8 s (96 irreducible k-points) to 19 s (1,830 irreducible k-points) on 4 vCPUs (Intel Xeon), summing to 52 s.", "BoltzTraP2, band interpolation and Boltzmann transport (12 atoms, 7 bands, 5,124 irreducible k-points): 81 s on 32 vCPUs (AMD EPYC).", "Together these used 2.8 vCPU-hours."]}}